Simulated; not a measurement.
{"formula": "ZrFe", "space_group": "Cmcm", "property": "orbital make-up of the electronic states", "method": {"name": "r²SCAN, with Löwdin's projections of the states", "program": "our DFT code", "known_error": "In our tests on 61 crystals, our DFT code and VASP agreed within 0.05 eV on a centre and 1 point on a share nine times in ten, but another choice of orbitals often changes a share by 10 to 60% of itself, and typically moves a centre by 0.1 eV, or by 0.3 for an early metal's d and 0.7 for a metal's p."}, "notes": ["Our DFT code projects the states on free atoms' orbitals, made orthogonal by Löwdin's method, and our own script averages over energy, so counts and shares are approximate.", "A shell's centre is the mean energy of the middle 80% of its filled states, over all its element's atoms, and its marks are the means around their 10% and 90% points. Its count includes its share of the bonds, so a formally empty shell has one too.", "Energies are from the Fermi level, and states are counted down to −12 eV, or −17 for Zr 4d. A shell may have gaps between its marks, so its centre is a mean and needn't be a level. Weight in a distant band can pull a mark far out, and the centre too.", "Densities of states are of both spins, and are converged to about 5%, except beside narrow peaks and in dips. Those at the Fermi level are averaged over about 0.1 eV, so beside a steep edge they take in its tail.", "The rest of the states lies in shells that aren't named, such as most elements' outer s, or in no orbital, as between the atoms. Most metals' empty p shells aren't projected on, so their neighbours' counts and shares take in part of that weight.", "The remaining notes are on the crystal's structure and ground state.", "r²SCAN puts the magnetic metals Cr, Fe and Co too low in energy beside many of their compounds, so one that has been made can seem unstable, most of all where that element is among its competing phases.", "r²SCAN can give a metal moments that are too large, or that the real one lacks, and can choose the wrong order."], "values": {"filled_shells": {"Zr 4d": {"electrons_per_atom": 3.2, "centre_eV": -1.96, "lower_mark_eV": -4.0, "upper_mark_eV": -0.4}, "Fe 3d": {"electrons_per_atom": 6.7, "centre_eV": -2.68, "lower_mark_eV": -4.1, "upper_mark_eV": -0.9}}, "states_at_the_fermi_level_per_eV_per_atom": 0.94, "mean_states_per_eV_per_atom_in_ranges_from_the_fermi_level": {"−1.5 to 0 eV": 1.06, "−0.3 to 0 eV": 0.88, "0 to 0.3 eV": 1.03, "0 to 1.5 eV": 1.23}, "shares_at_the_fermi_level_percent": {"Zr 4d": 51, "Fe 3d": 34, "the rest": 15}, "states_at_the_fermi_level_per_eV_per_atom_of_its_element": {"Zr 4d": 0.96, "Fe 3d": 0.64}}, "structure": {"cell": {"a": 3.447, "b": 10.409, "c": 3.906}, "sites": [["Zr", "4c", 0, 0.1462, 0.25], ["Fe", "4c", 0, 0.4286, 0.25]], "relaxed_in": "r²SCAN", "starting_structure": "a guess, made by putting other elements into a known structure and scaling its cell"}, "ground_state": {"method": "r²SCAN", "program": "our DFT code", "energy_above_hull_meV_per_atom": 171, "magnetic_order": "antiferromagnetic"}, "notes_on_the_results": {"notes": ["Within 1.5 eV of the Fermi level the density of states, per eV and atom and averaged over about 0.1 eV, is highest (1.63) at −1.20 eV. Within 1.5 eV of the Fermi level it is lowest (0.61) at −0.50 eV.", "The remaining notes are on the crystal's structure and ground state.", "Another structure of this formula, one built by analogy with a form of ZrCo, in space group Pm-3m, lies 52 meV per atom below the crystal."]}, "run_times": {"this_property": ["Our DFT code, r²SCAN single point with density of states (8 atoms, 360 k-points, 2,261-point k-mesh for the density of states, spin-polarised): 67 s on 16 vCPUs (Intel Xeon)."]}}